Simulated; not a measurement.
{"formula": "Tl2Cr2O7", "space_group": "P-1", "property": "effective masses", "method": {"name": "r²SCAN without spin–orbit coupling or phonons, as the bare bands' conductivity masses, averaged over each edge's carriers at 300 K", "program": "The DFT code and BoltzTraP2 26.3.1"}, "notes": ["A carrier's mass is the harmonic mean over directions.", "The distance to the next band is the least at one k-point, among the states within 0.1 eV of the edge.", "Spin–orbit coupling on its heavy atoms can change the masses markedly.", "Coordinates of k are in the reciprocal axes of the conventional cell.", "The remaining notes are on the crystal's structure and ground state.", "The gap in r²SCAN is typically 20 to 30% too narrow, by our tests."], "caution": "Some of these results are doubtful; see the notes after them.", "structure": {"cell": {"a": 7.302, "b": 7.454, "c": 7.689, "alpha": 109.15, "beta": 91.57, "gamma": 109.14}, "sites": [["Tl", "2i", 0.1204, 0.0077, 0.2539], ["Tl", "2i", 0.3098, 0.5848, 0.7331], ["Cr", "2i", 0.1973, 0.5149, 0.247], ["Cr", "2i", 0.4205, 0.1243, 0.7785], ["O", "2i", 0.025, 0.3291, 0.0949], ["O", "2i", 0.1006, 0.6575, 0.3887], ["O", "2i", 0.2652, 0.1551, 0.6473], ["O", "2i", 0.3117, 0.425, 0.3618], ["O", "2i", 0.3249, 0.0871, 0.9549], ["O", "2i", 0.365, 0.6533, 0.1344], ["O", "2i", 0.4816, 0.9338, 0.6656]], "relaxed_in": "r²SCAN", "starting_structure": "a measured one from the Crystallography Open Database"}, "values": {"electron_mass_mₑ": 4.1, "electron_masses_by_direction_mₑ": {"at 13° from the normal to the bc plane": 2.1, "at 13° from [011]": 7.4, "at 15° from [01−1]": 8.5}, "electron_density_of_states_mass_mₑ": 5.2, "effective_density_of_conduction_states_at_300_K_per_cm3": 3e+20, "conduction_bottom_at": "zone-boundary point k = (0.5, −0.5, 0.5)", "distance_to_the_next_conduction_band_eV": 0.01, "hole_mass_mₑ": 2.4, "hole_masses_by_direction_mₑ": {"at 12° from [101]": 1.2, "at 2° from [011]": 3.2, "at 16° from [11−1]": 7.5}, "hole_density_of_states_mass_mₑ": 4.9, "effective_density_of_valence_states_at_300_K_per_cm3": 2.7e+20, "valence_top_at": "near k = (0.4, −0.33, 0.15)", "distance_to_the_next_valence_band_eV": 0.08}, "ground_state": {"method": "r²SCAN", "program": "dft", "energy_above_hull_meV_per_atom": 0, "magnetic_order": "none"}, "notes_on_the_results": {"on_the_method": {"known_error": "We have no test on bands as narrow as its electrons', whose masses depend strongly on the functional, and whose real carriers often hop as small polarons, while in our tests the holes' masses of nine semiconductors were 13% off HSE06's."}}, "run_times": {"this_property": ["r²SCAN single point with band energies, 6 runs (22 atoms, 36 k-points): from 13 s (bands at 1 k-point) to 32 s (bands at 268 k-points) on 16 vCPUs (AMD EPYC), summing to 2.5 min.", "BoltzTraP2, band interpolation and Boltzmann transport (22 atoms, 9 bands, 592 irreducible k-points): 14 s on 4 vCPUs (AMD EPYC).", "Together these used 40 vCPU-minutes."]}}